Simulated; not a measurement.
{"formula": "VMnRu4Si2", "space_group": "R-3m", "property": "magnetic moments under pressure", "method": {"name": "r²SCAN, from cells of slightly less and more volume with the shape and atoms relaxed, at 0 K", "program": "dft", "known_error": "In our tests of r²SCAN on three strongly magnetic metals, the net moment's fall with pressure was within 12% of the measured one in two of them, but three times too small in YFe₂, and in 29 crystals whose d ln m/d ln V was 1 or more, another meta-GGA found no magnetic order in half, and typically differed by a factor of two in the rest."}, "notes": ["The remaining notes are on the crystal's structure and ground state.", "r²SCAN can give a metal moments that are too large, or that the real one lacks, and can choose the wrong order."], "values": {"log_moment_slope_with_log_volume": 0.38, "hydrostatic_bulk_modulus_GPa": 262}, "structure": {"cell": {"a": 4.169, "c": 20.447}, "sites": [["V", "3a", 0, 0, 0], ["Mn", "3b", 0, 0, 0.5], ["Ru", "6c", 0, 0, 0.1222], ["Ru", "6c", 0, 0, 0.3729], ["Si", "6c", 0, 0, 0.2483]], "relaxed_in": "r²SCAN", "starting_structure": "a guess, made by putting other elements into another crystal's structure, and relaxing or resizing it with learned potentials"}, "ground_state": {"method": "r²SCAN", "program": "dft", "energy_above_hull_meV_per_atom": 0, "magnetic_order": "ferromagnetic"}, "notes_on_the_results": {"notes": ["With 2% less and more volume (steps of 0.02 in ln V), and the shape and atoms relaxed, in the same magnetic order, the pressure changes by +5.48 and −5.00 GPa, which is a bulk modulus of 262 GPa. Each 1% of volume changes a by 0.33% and c by 0.35%.", "The integral of the spin density's size, which is 0.57 μB per atom, changes by −0.68% when squeezed and by +0.83% when stretched, so d ln m/d ln V is 0.38. The net moment changes by −0.054 and +0.042 μB per formula unit."]}, "run_times": {"this_property": ["r²SCAN relaxation in a fixed cell, 5 runs (8 atoms, 864 k-points, spin-polarised): from 14 s (2 steps) to 25 s (4 steps) on 16 vCPUs (AMD EPYC), summing to 90 s."]}}